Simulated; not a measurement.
{"material": "amorphous Si₆₆Y₂₆Al₈ oxide", "family": "silicate, aluminate and oxynitride glasses", "design": {"Al": 8, "Mg": 0, "Sr": 0, "La": 0, "Y": 26, "Sc": 0, "Ta": 0, "Ti": 0, "nitrogen": 0}, "nominal_atomic_percent": {"Si": 23.32, "Y": 9.19, "Al": 2.83, "O": 64.66}, "method": "A learned potential (a NEP fitted to r²SCAN) cooled 16 melts of about 399 atoms from 3912 K at 7 K/ps in LAMMPS. Anions were kept from pairing in the melts, and any percentage of N in the name is of the anions. The densities and neighbours are the potential's, at 300 K, over the 16 that stayed amorphous. The mean coordination counts the anions around a cation, which lie within 2.4 Å of Al, 2.1 Å of Si and 3 Å of Y. The neighbours are counted in the same way. The rest are means over small cells, which the potential quenched faster. r²SCAN in the DFT code relaxed the atoms without spin, in a cell whose volume the potential had set, and HSE06 was run on the result. A gap lies between a cell's highest filled and lowest empty levels at Γ, so tail and defect states count. The formation energy is from the elements' crystals and O₂ and N₂ molecules, with no correction. The quench is many orders of magnitude faster than any real melt's, and the glass has no hydrogen or pores, so a deposited film may be denser or lighter. This composition may crystallise or unmix when it is really melted.", "check_against_measurements": {"summary": "This method's density was compared with 56 measurements on bulk silicate, aluminate and oxynitride glasses, of which 23 were new after the potential's last refit. It was 4% low on average and 11% low at worst, in the only glass with Ta, and a change between two glasses was off by 3.7% (root mean square). Only one glass had Ti, and every one with nitrogen also had Mg, Sr, Sc, Y or La. The number density is the same quantity over the known mean mass, so it has the same errors. No deposited film was compared, and nor was any gap, formation energy or coordination number.", "properties": {"density": {"bar": "met", "least_change_taken_as_resolved": "8%"}, "number density": {"bar": "met", "least_change_taken_as_resolved": "8%"}}}, "density_g_per_cm3": {"mean": 3.034, "standard_error": 0.011}, "atoms_per_nm3": {"mean": 70.747, "standard_error": 0.237}, "mean_coordination": {"mean": 4.635, "standard_error": 0.011}, "formation_energy_ev_per_atom": {"mean": -3.148, "standard_error": 0.009}, "r2scan_gap_ev": {"mean": 4.924, "standard_error": 0.077}, "hse06_gap_ev": {"mean": 6.007, "standard_error": 0.077}, "each_glass_density_g_per_cm3": [3.109, 3.011, 3.0, 2.991, 3.075, 3.064, 3.03, 3.027, 2.981, 2.999, 3.034, 3.128, 2.989, 3.016, 3.042, 3.047], "neighbours": {"Al": {"O": {"number": 4.138, "distance_angstrom": 1.781}}, "Si": {"O": {"number": 4.005, "distance_angstrom": 1.63}}, "Y": {"O": {"number": 6.385, "distance_angstrom": 2.37}}}, "small_cells": {"asked": 6, "relaxed": 6, "with_hse06": 6, "whose_relaxation_ended_early": 0, "with_crystalline_order": 0}, "run_times": ["a learned potential's quench at 7 K/ps in LAMMPS, 4 melts to a run, 4 runs (399 atoms): 3,079 to 3,616 s each on 4 vCPUs (AMD EPYC, Intel Xeon).", "a learned potential's quench of 6 small cells in LAMMPS (82 atoms): 242 s on 4 vCPUs (AMD EPYC).", "r²SCAN relaxation, 6 runs (82 atoms): 19 to 42 s each on 16 vCPUs (AMD EPYC, Intel Xeon).", "r²SCAN single point, 6 runs (82 atoms): 6 to 17 s each on 16 vCPUs (AMD EPYC, Intel Xeon).", "HSE06 single point, 6 runs (82 atoms): 12 to 31 s each on 16 vCPUs (AMD EPYC, Intel Xeon)."]}